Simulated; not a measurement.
{"formula": "CuSbS2", "space_group": "Pnma", "property": "infrared spectrum", "method": {"name": "r²SCAN+rVV10, from the harmonic vibrations at Γ and the Born charges, with the response to a field in r²SCAN", "program": "dft", "known_error": "In our tests of r²SCAN on 200 measured infrared and Raman lines of 41 crystals, half of the frequencies were within 1.6% and nine in ten within 7%, soft ones worst, but no intensity was compared with a measurement."}, "notes": ["By symmetry, the optical modes are 8Ag + 4B1g + 8B2g + 4B3g, seen in Raman spectra alone; 7B1u + 3B2u + 7B3u, seen in infrared spectra alone; and 4Au, seen in neither.", "Only a few kinds of bond are examined in naming a mode's motion, so it may also stretch others.", "The lines are at their harmonic, transverse frequencies. Stability away from Γ wasn't calculated. Intensities are areas, averaged over directions and for a mole of the formula as it's written. A relative one has the largest as 100, and is null where symmetry forbids the line. Brackets give the direction of the field that is absorbed. Only the main shares of the kinetic energy are given.", "The values leave out spin–orbit coupling.", "The remaining notes are on the crystal's structure and ground state.", "r²SCAN+rVV10 puts Cu's and Ag's filled d levels too high, so such a compound's gap is typically 0.6 to 1.1 eV too narrow, and can close."], "caution": "The crystal's structure or ground state is in some doubt; see the notes after the results.", "values": {"infrared_active_lines": 17, "strongest_line_cm-1": 204, "its_intensity_km_per_mol": 638, "total_intensity_km_per_mol": 1332, "highest_polar_longitudinal_frequency_cm-1": 348, "lines": [{"frequency_cm-1": 33, "symmetry": "Au", "relative_intensity": null, "raman_active": false, "kinetic_energy": "Sb 79%"}, {"frequency_cm-1": 37, "symmetry": "B1g", "relative_intensity": null, "raman_active": true, "kinetic_energy": "Sb 78%"}, {"frequency_cm-1": 43, "symmetry": "B3g", "relative_intensity": null, "raman_active": true, "kinetic_energy": "Sb 84%"}, {"frequency_cm-1": 46, "symmetry": "B1u (∥ c)", "relative_intensity": 0, "raman_active": false, "kinetic_energy": "Sb 62%, S 21%, Cu 17%"}, {"frequency_cm-1": 52, "symmetry": "Ag", "relative_intensity": null, "raman_active": true, "kinetic_energy": "Cu 49%, S 28%, Sb 22%"}, {"frequency_cm-1": 60, "symmetry": "B2g", "relative_intensity": null, "raman_active": true, "kinetic_energy": "Sb 66%, Cu 19%"}, {"frequency_cm-1": 62, "symmetry": "B2u (∥ b)", "relative_intensity": 15, "raman_active": false, "kinetic_energy": "Cu 47%, Sb 40%"}, {"frequency_cm-1": 65, "symmetry": "Au", "relative_intensity": null, "raman_active": false, "kinetic_energy": "Cu 72%, S 18%"}, {"frequency_cm-1": 66, "symmetry": "B3g", "relative_intensity": null, "raman_active": true, "kinetic_energy": "Cu 76%, S 19%"}, {"frequency_cm-1": 72, "symmetry": "B1g", "relative_intensity": null, "raman_active": true, "kinetic_energy": "Cu 74%"}, {"frequency_cm-1": 72, "symmetry": "Ag", "relative_intensity": null, "raman_active": true, "kinetic_energy": "Sb 56%, Cu 31%"}, {"frequency_cm-1": 78, "symmetry": "B2g", "relative_intensity": null, "raman_active": true, "kinetic_energy": "Cu 41%, Sb 40%, S 18%"}, {"frequency_cm-1": 91, "symmetry": "B3u (∥ a)", "relative_intensity": 0, "raman_active": false, "kinetic_energy": "Cu 53%, Sb 35%"}, {"frequency_cm-1": 106, "symmetry": "Ag", "relative_intensity": null, "raman_active": true, "kinetic_energy": "Sb 60%, Cu 29%"}, {"frequency_cm-1": 110, "symmetry": "B3u (∥ a)", "relative_intensity": 0, "raman_active": false, "kinetic_energy": "Sb 65%, S 17%, Cu 17%"}, {"frequency_cm-1": 131, "symmetry": "B2g", "relative_intensity": null, "raman_active": true, "kinetic_energy": "Cu 62%, Sb 33%"}, {"frequency_cm-1": 133, "symmetry": "B1u (∥ c)", "relative_intensity": 1, "raman_active": false, "kinetic_energy": "Cu 68%, Sb 26%"}, {"frequency_cm-1": 134, "symmetry": "B3u (∥ a)", "relative_intensity": 0, "raman_active": false, "kinetic_energy": "Cu 70%, Sb 15%"}, {"frequency_cm-1": 145, "symmetry": "Ag", "relative_intensity": null, "raman_active": true, "kinetic_energy": "Cu 40%, S 31%, Sb 29%"}, {"frequency_cm-1": 145, "symmetry": "B1u (∥ c)", "relative_intensity": 0, "raman_active": false, "kinetic_energy": "Cu 77%"}, {"frequency_cm-1": 150, "symmetry": "B2g", "relative_intensity": null, "raman_active": true, "kinetic_energy": "Cu 63%, Sb 32%"}, {"frequency_cm-1": 173, "symmetry": "B1u (∥ c)", "relative_intensity": 31, "raman_active": false, "kinetic_energy": "S 77%, Sb 22%"}, {"frequency_cm-1": 173, "symmetry": "Ag", "relative_intensity": null, "raman_active": true, "kinetic_energy": "S 57%, Cu 32%"}, {"frequency_cm-1": 175, "symmetry": "B2g", "relative_intensity": null, "raman_active": true, "kinetic_energy": "S 92%"}, {"frequency_cm-1": 186, "symmetry": "B3u (∥ a)", "relative_intensity": 4, "raman_active": false, "kinetic_energy": "S 78%"}, {"frequency_cm-1": 204, "symmetry": "B2u (∥ b)", "relative_intensity": 100, "raman_active": false, "kinetic_energy": "S 74%, Cu 16%"}, {"frequency_cm-1": 210, "symmetry": "B3g", "relative_intensity": null, "raman_active": true, "kinetic_energy": "S 88%"}, {"frequency_cm-1": 211, "symmetry": "Au", "relative_intensity": null, "raman_active": false, "kinetic_energy": "S 87%"}, {"frequency_cm-1": 231, "symmetry": "B1g", "relative_intensity": null, "raman_active": true, "kinetic_energy": "S 89%"}, {"frequency_cm-1": 244, "symmetry": "Au", "relative_intensity": null, "raman_active": false, "kinetic_energy": "S 80%, Cu 20%", "motion": "stretches Cu–S"}, {"frequency_cm-1": 253, "symmetry": "B3u (∥ a)", "relative_intensity": 18, "raman_active": false, "kinetic_energy": "S 77%, Cu 17%", "motion": "stretches Cu–S"}, {"frequency_cm-1": 254, "symmetry": "B2u (∥ b)", "relative_intensity": 0, "raman_active": false, "kinetic_energy": "S 87%", "motion": "stretches Cu–S"}, {"frequency_cm-1": 258, "symmetry": "Ag", "relative_intensity": null, "raman_active": true, "kinetic_energy": "S 79%, Cu 15%", "motion": "stretches Cu–S"}, {"frequency_cm-1": 260, "symmetry": "B1g", "relative_intensity": null, "raman_active": true, "kinetic_energy": "S 82%, Cu 18%", "motion": "stretches Cu–S"}, {"frequency_cm-1": 262, "symmetry": "B3g", "relative_intensity": null, "raman_active": true, "kinetic_energy": "S 82%, Cu 16%", "motion": "stretches Cu–S"}, {"frequency_cm-1": 283, "symmetry": "B1u (∥ c)", "relative_intensity": 1, "raman_active": false, "kinetic_energy": "S 86%", "motion": "stretches Cu–S"}, {"frequency_cm-1": 287, "symmetry": "B2g", "relative_intensity": null, "raman_active": true, "kinetic_energy": "S 85%", "motion": "stretches Cu–S"}, {"frequency_cm-1": 313, "symmetry": "B2g", "relative_intensity": null, "raman_active": true, "kinetic_energy": "S 88%", "motion": "stretches Cu–S"}, {"frequency_cm-1": 318, "symmetry": "B1u (∥ c)", "relative_intensity": 7, "raman_active": false, "kinetic_energy": "S 88%", "motion": "stretches Cu–S"}, {"frequency_cm-1": 323, "symmetry": "B3u (∥ a)", "relative_intensity": 29, "raman_active": false, "kinetic_energy": "S 87%"}, {"frequency_cm-1": 329, "symmetry": "Ag", "relative_intensity": null, "raman_active": true, "kinetic_energy": "S 90%", "motion": "stretches Cu–S"}, {"frequency_cm-1": 331, "symmetry": "B1u (∥ c)", "relative_intensity": 0, "raman_active": false, "kinetic_energy": "S 87%"}, {"frequency_cm-1": 335, "symmetry": "B2g", "relative_intensity": null, "raman_active": true, "kinetic_energy": "S 92%"}, {"frequency_cm-1": 340, "symmetry": "Ag", "relative_intensity": null, "raman_active": true, "kinetic_energy": "S 91%", "motion": "stretches Cu–S"}, {"frequency_cm-1": 347, "symmetry": "B3u (∥ a)", "relative_intensity": 1, "raman_active": false, "kinetic_energy": "S 88%", "motion": "stretches Cu–S"}]}, "structure": {"cell": {"a": 6.045, "b": 3.772, "c": 14.41}, "sites": [["Cu", "4c", 0.2458, 0.25, 0.1736], ["Sb", "4c", 0.2738, 0.25, 0.9364], ["S", "4c", 0.1216, 0.25, 0.3224], ["S", "4c", 0.378, 0.25, 0.5986]], "relaxed_in": "r²SCAN+rVV10", "starting_structure": "a measured one from the Crystallography Open Database"}, "ground_state": {"method": "r²SCAN+rVV10", "program": "dft", "energy_above_hull_meV_per_atom": 2, "magnetic_order": "none"}, "notes_on_the_results": {"notes": ["The Born charges, as means over directions and each element's atoms, are 0.62 for Cu, 3.57 for Sb and −2.10 for S. A line's dipole needn't follow from the mean Born charges, since their principal values run from 1.89 to 4.97 for Sb and from −3.54 to −0.62 for S.", "The remaining notes are on the crystal's structure and ground state.", "Learned potentials relaxed some other structures of this formula and put them higher, and DFT didn't calculate them, so one may still be lower."]}, "run_times": {"this_property": ["r²SCAN+rVV10 finite-difference Γ-point phonons with their ground state (16 atoms, 80 k-points): 2.3 min on 16 vCPUs (AMD EPYC).", "r²SCAN DFPT permittivity and Born charges with their ground state (16 atoms, 80 k-points, further k-points of its own for the field's response): 79 s on 16 vCPUs (AMD EPYC).", "Together these used 58 vCPU-minutes."]}}